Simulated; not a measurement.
{"series": "The ions of MoOₙCl(OH), in the gas", "what_changes": "the number of O ligands, n", "about": "These values are gathered from the members' own records, and the series may have further members that aren't given here. A pair of members is compared in the methods that have both. The methods disagree on it if two put it in opposite orders, each by more than any stated margin, and it's otherwise too close to tell if one is within that margin. Signs are counted likewise. A percentage is null where the mean size is within the margin. Agreement between methods doesn't show that they're right.", "quantities": [{"quantity": "the vertical ionisation energy, in eV", "methods_and_checks": ["Single points in PySCF, in a triple-zeta basis with diffuse functions (quadruple zeta for CCSD(T)), on ωB97X-D3(BJ) structures, with a shared spin–orbit shift and, unless the value is vertical, zero-point energy. A member may never have been made. The check that follows covers only the members that are marked as within it. On 24 measured vertical ionisation energies of transition metals' compounds (d⁰ and d¹⁰ halides and oxides, metallocenes and two carbonyls), ωB97M-V is off by a mean of 0.22 eV (2.3%), which passes the limit of 5% that was set beforehand, as do its trends."], "members": [{"member": "MoCl(OH)", "ωB97M-V": 8.28, "PBE0-D3(BJ)": 8.31, "r²SCAN-D4": 8.25, "B2GP-PLYP-D3(BJ)": 8.26, "CCSD(T)": 8.34}, {"member": "MoOCl(OH)", "ωB97M-V": 9.1, "PBE0-D3(BJ)": 9.0, "r²SCAN-D4": 8.7, "B2GP-PLYP-D3(BJ)": 8.75, "CCSD(T)": 8.86}, {"member": "MoO2Cl(OH)", "note": "In the reference determinant of B2GP-PLYP-D3(BJ), MoO2Cl(OH)⁺ at the neutral's structure is a mixture of spins (⟨S²⟩ is 0.96, against 0.75 for a pure doublet), which makes B2GP-PLYP-D3(BJ) less sure.", "ωB97M-V": 11.77, "PBE0-D3(BJ)": 11.55, "r²SCAN-D4": 11.37, "B2GP-PLYP-D3(BJ)": 12.23, "CCSD(T)": 11.88}], "agreement": {"margin": 0.05, "all methods": {"on_each_member's_sign": {"agree": 3, "disagree": 0}, "on_each_pair's_order": {"agree": 3, "disagree": 0}}, "PBE0-D3(BJ) against ωB97M-V": {"on_each_member's_sign": {"agree": 3, "disagree": 0}, "on_each_pair's_order": {"agree": 3, "disagree": 0}, "mean_difference": -0.0967, "mean_absolute_difference_as_percent_of_the_mean_size": 1.2, "mean_absolute_difference_in_changes_between_members_as_percent_of_their_mean_size": 7.2}, "r²SCAN-D4 against ωB97M-V": {"on_each_member's_sign": {"agree": 3, "disagree": 0}, "on_each_pair's_order": {"agree": 3, "disagree": 0}, "mean_difference": -0.277, "mean_absolute_difference_as_percent_of_the_mean_size": 2.8, "mean_absolute_difference_in_changes_between_members_as_percent_of_their_mean_size": 10.6}, "B2GP-PLYP-D3(BJ) against ωB97M-V": {"on_each_member's_sign": {"agree": 3, "disagree": 0}, "on_each_pair's_order": {"agree": 3, "disagree": 0}, "mean_difference": 0.03, "mean_absolute_difference_as_percent_of_the_mean_size": 2.8, "mean_absolute_difference_in_changes_between_members_as_percent_of_their_mean_size": 23.2}, "CCSD(T) against ωB97M-V": {"on_each_member's_sign": {"agree": 3, "disagree": 0}, "on_each_pair's_order": {"agree": 3, "disagree": 0}, "mean_difference": -0.0233, "mean_absolute_difference_as_percent_of_the_mean_size": 1.4, "mean_absolute_difference_in_changes_between_members_as_percent_of_their_mean_size": 10.0}}}, {"quantity": "the adiabatic ionisation energy, in eV", "methods_and_checks": ["Single points in PySCF, in a triple-zeta basis with diffuse functions (quadruple zeta for CCSD(T)), on ωB97X-D3(BJ) structures, with a shared spin–orbit shift and, unless the value is vertical, zero-point energy. A member may never have been made. Each ion has the lowest form that any start reached. Other isomers weren't searched for, and may lie lower. The check that follows covers only the members that are marked as within it. On 23 measured adiabatic ionisation energies of transition metals' compounds (small oxides, carbonyls, Cp compounds and three monofluorides), ωB97M-V is off by a mean of 0.22 eV (2.9%), which passes the limit of 5% that was set beforehand, as do its trends."], "members": [{"member": "MoCl(OH)", "ωB97M-V": 7.9, "PBE0-D3(BJ)": 7.89, "r²SCAN-D4": 7.8, "B2GP-PLYP-D3(BJ)": 7.8, "CCSD(T)": 7.86}, {"member": "MoOCl(OH)", "ωB97M-V": 8.73, "PBE0-D3(BJ)": 8.63, "r²SCAN-D4": 8.41, "B2GP-PLYP-D3(BJ)": 8.45, "CCSD(T)": 8.6}, {"member": "MoO2Cl(OH)", "ωB97M-V": 11.26, "PBE0-D3(BJ)": 11.11, "r²SCAN-D4": 11.03, "B2GP-PLYP-D3(BJ)": 11.52, "CCSD(T)": 11.42}], "agreement": {"margin": 0.05, "all methods": {"on_each_member's_sign": {"agree": 3, "disagree": 0}, "on_each_pair's_order": {"agree": 3, "disagree": 0}}, "PBE0-D3(BJ) against ωB97M-V": {"on_each_member's_sign": {"agree": 3, "disagree": 0}, "on_each_pair's_order": {"agree": 3, "disagree": 0}, "mean_difference": -0.0867, "mean_absolute_difference_as_percent_of_the_mean_size": 0.9, "mean_absolute_difference_in_changes_between_members_as_percent_of_their_mean_size": 4.2}, "r²SCAN-D4 against ωB97M-V": {"on_each_member's_sign": {"agree": 3, "disagree": 0}, "on_each_pair's_order": {"agree": 3, "disagree": 0}, "mean_difference": -0.217, "mean_absolute_difference_as_percent_of_the_mean_size": 2.3, "mean_absolute_difference_in_changes_between_members_as_percent_of_their_mean_size": 6.5}, "B2GP-PLYP-D3(BJ) against ωB97M-V": {"on_each_member's_sign": {"agree": 3, "disagree": 0}, "on_each_pair's_order": {"agree": 3, "disagree": 0}, "mean_difference": -0.04, "mean_absolute_difference_as_percent_of_the_mean_size": 2.3, "mean_absolute_difference_in_changes_between_members_as_percent_of_their_mean_size": 16.1}, "CCSD(T) against ωB97M-V": {"on_each_member's_sign": {"agree": 3, "disagree": 0}, "on_each_pair's_order": {"agree": 3, "disagree": 0}, "mean_difference": -0.00333, "mean_absolute_difference_as_percent_of_the_mean_size": 1.2, "mean_absolute_difference_in_changes_between_members_as_percent_of_their_mean_size": 8.6}}}, {"quantity": "the adiabatic electron affinity, in eV", "methods_and_checks": ["Single points in PySCF, in a triple-zeta basis with diffuse functions (quadruple zeta for CCSD(T)), on ωB97X-D3(BJ) structures, with a shared spin–orbit shift and, unless the value is vertical, zero-point energy. A member may never have been made. Each ion has the lowest form that any start reached. Other isomers weren't searched for, and may lie lower. The check that follows covers only the members that are marked as within it. On 36 measured adiabatic electron affinities of transition metals' compounds (mostly oxides and carbonyls, with only two halides), ωB97M-V is off by a mean of 0.20 eV (9.8%), which passes the limit of 12% that was set beforehand, as do its trends."], "members": [{"member": "MoCl(OH)", "ωB97M-V": 1.44, "PBE0-D3(BJ)": 1.48, "r²SCAN-D4": 1.45, "B2GP-PLYP-D3(BJ)": 1.46, "CCSD(T)": 1.55}, {"member": "MoOCl(OH)", "ωB97M-V": 1.69, "PBE0-D3(BJ)": 1.51, "r²SCAN-D4": 1.49, "B2GP-PLYP-D3(BJ)": 1.62, "CCSD(T)": 1.71}, {"member": "MoO2Cl(OH)", "ωB97M-V": 2.23, "PBE0-D3(BJ)": 2.07, "r²SCAN-D4": 1.91, "B2GP-PLYP-D3(BJ)": 1.87, "CCSD(T)": 2.06}], "agreement": {"margin": 0.05, "all methods": {"on_each_member's_sign": {"agree": 3, "disagree": 0}, "on_each_pair's_order": {"agree": 2, "disagree": 0, "too_close_to_tell": 1}}, "PBE0-D3(BJ) against ωB97M-V": {"on_each_member's_sign": {"agree": 3, "disagree": 0}, "on_each_pair's_order": {"agree": 2, "disagree": 0, "too_close_to_tell": 1}, "mean_difference": -0.1, "mean_absolute_difference_as_percent_of_the_mean_size": 7.1, "mean_absolute_difference_in_changes_between_members_as_percent_of_their_mean_size": 27.8}, "r²SCAN-D4 against ωB97M-V": {"on_each_member's_sign": {"agree": 3, "disagree": 0}, "on_each_pair's_order": {"agree": 2, "disagree": 0, "too_close_to_tell": 1}, "mean_difference": -0.17, "mean_absolute_difference_as_percent_of_the_mean_size": 9.9, "mean_absolute_difference_in_changes_between_members_as_percent_of_their_mean_size": 41.8}, "B2GP-PLYP-D3(BJ) against ωB97M-V": {"on_each_member's_sign": {"agree": 3, "disagree": 0}, "on_each_pair's_order": {"agree": 3, "disagree": 0}, "mean_difference": -0.137, "mean_absolute_difference_as_percent_of_the_mean_size": 8.4, "mean_absolute_difference_in_changes_between_members_as_percent_of_their_mean_size": 48.1}, "CCSD(T) against ωB97M-V": {"on_each_member's_sign": {"agree": 3, "disagree": 0}, "on_each_pair's_order": {"agree": 3, "disagree": 0}, "mean_difference": -0.0133, "mean_absolute_difference_as_percent_of_the_mean_size": 5.6, "mean_absolute_difference_in_changes_between_members_as_percent_of_their_mean_size": 35.4}}}, {"quantity": "the peak of the total cross section for ionisation by electrons, in Å²", "methods_and_checks": ["The binary-encounter-Bethe (BEB) model, on PySCF's Hartree–Fock orbitals with its threshold moved to DFT's ionisation energy, or on G₀W₀'s levels from ωB97X-D3(BJ). Both have core potentials beyond Ne. On 1 measured peak cross section of a transition metal's compound, BEB on Hartree–Fock's levels is off by 0.30 Å² (2.0%), but that is too few to judge."], "members": [{"member": "MoCl(OH)", "BEB on Hartree–Fock's levels": 9.81, "BEB on G₀W₀'s levels": 11.5}, {"member": "MoOCl(OH)", "BEB on Hartree–Fock's levels": 10.0, "BEB on G₀W₀'s levels": 11.8}, {"member": "MoO2Cl(OH)", "BEB on Hartree–Fock's levels": 10.4, "BEB on G₀W₀'s levels": 12.3}], "agreement": {"BEB on G₀W₀'s levels against BEB on Hartree–Fock's levels": {"on_each_member's_sign": {"agree": 3, "disagree": 0}, "on_each_pair's_order": {"agree": 3, "disagree": 0}, "mean_difference": 1.8, "mean_absolute_difference_as_percent_of_the_mean_size": 17.8, "mean_absolute_difference_in_changes_between_members_as_percent_of_their_mean_size": 35.6}}}, {"quantity": "the mean static electronic polarisability, in Å³", "methods_and_checks": ["ωB97M-V without its VV10 term, in PySCF, with all electrons in x2c-TZVPPall and diffuse functions. The polarisability is the electronic part alone, from the dipole in small static fields. The check that follows covers only the members that are marked as within it. On 16 measured polarisabilities (of hydrides, halides, three metallocenes and OsO4), ωB97M-V is off by a mean of 0.31 Å³ (3.6%), which passes the limit of 6% that was set beforehand, as do its trends."], "members": [{"member": "MoCl(OH)", "ωB97M-V": 9.54}, {"member": "MoOCl(OH)", "ωB97M-V": 8.91}, {"member": "MoO2Cl(OH)", "ωB97M-V": 9.17}]}]}